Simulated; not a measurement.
{"formula": "Rb2PdI4", "space_group": "P4/mmm", "property": "refractive index and optical absorption", "method": {"name": "r²SCAN+rVV10 by independent particles, moved to HSE06's gap, without excitons, local fields, phonons or spin–orbit coupling", "program": "dft", "known_error": "In our tests on 54 crystals with direct gaps over 1.2 eV, it missed the refractive index measured below the gap by 3% on average, while Abbe numbers were about a quarter too high, and absorption near the edge was often only half the measured."}, "notes": ["If p, d or f levels of I form a band edge, spin–orbit coupling mixes them, which can brighten a weak or forbidden transition, though not one that parity forbids, and can shrink the spread between polarisations.", "The onsets share the error of HSE06's gap. In our tests on nine compounds of Pd, Pt or Ir without moments, none an oxide, fluoride or chloride, HSE06 missed the measured gap by 0.3 eV on average, either way."], "caution": "Some of these results are doubtful; see the notes after them.", "values": {"refractive_index_at_long_wavelengths": 1.95, "electronic_permittivity": 3.82, "refractive_index_at_589_nm": 2.09, "refractive_index_at_589_nm_by_polarisation": {"across c": 2.24, "along c": 1.76}, "birefringence_at_long_wavelengths": 0.334, "birefringence_at_589_nm": 0.485, "abbe_number": null, "onset_of_direct_absorption_at_1_per_μm_eV": 2.78, "onset_above_band_gap_eV": 1.05, "onset_of_direct_absorption_at_10_per_μm_eV": 2.94, "direct_absorption_at_589_nm_per_μm": 0, "efficiency_of_an_ideal_solar_cell_0.5_μm_thick_by_direct_absorption_percent": 4.8}, "structure": {"cell": {"a": 8.069, "c": 4.726}, "sites": [["Rb", "2e", 0, 0.5, 0.5], ["Pd", "1a", 0, 0, 0], ["I", "4j", 0.2315, 0.2315, 0]], "relaxed_in": "r²SCAN+rVV10", "starting_structure": "a calculated one, made by putting other elements into a structure from the Materials Project or the Crystallography Open Database and relaxing it with the learned potential PET-OMat"}, "ground_state": {"method": "r²SCAN+rVV10", "program": "dft", "energy_above_hull_meV_per_atom": 20, "magnetic_order": "none"}, "notes_on_the_results": {"notes": ["Every transition is moved up by 0.89 eV, which makes the least direct gap 2.09 eV, as in HSE06. The band gap in HSE06 is 1.73 eV, and without phonons nothing is absorbed between the two.", "The transition across r²SCAN+rVV10's least direct gap, at M, is forbidden or nearly so: its Kane energy 2|p|²/m is under 0.01 eV. The first transition at that point whose mean Kane energy is 1 eV or more lies 1.34 eV higher.", "Direct absorption that is under 1 per μm, but can still matter in a thick piece, begins at the least direct gap of 2.09 eV.", "Some polarisation reaches 1 per μm at 2.76 eV, and at 5.15 eV all of them do, a spread of 2.39 eV. By axis, it is first reached at 2.76 eV across c and 5.15 eV along c.", "Up to 9 eV, the mean ε₂, smoothed by 0.1 eV, has peaks of 3.2 at 3.4 eV, 3.1 at 4.5 eV and 5.4 at 8.3 eV.", "The mean index rises by 0.1810 from 656 to 486 nm, for an Abbe number of 6.0, which doesn't count, since the crystal absorbs at or near those wavelengths.", "Sunlight (AM1.5G) offers 21.8 mA/cm² above the band gap of 1.73 eV, of which a film 500 nm thick on a mirror, with no reflection at its front, absorbs 3.8 by direct transitions. With only the radiative loss of a perfect absorber with that gap, a film's efficiency would be 4.8%. With so indirect a gap a real film also absorbs with a phonon's help, as silicon does, and could be far more efficient.", "Spin–orbit coupling, which is left out, narrows the least direct gap by 0.13 eV, and may move the onsets by as much.", "The remaining notes are on the crystal's structure and ground state.", "In our tests on compounds of Rh, Ir, Pd, Pt or Au with oxygen or a halogen, so narrow a gap in r²SCAN+rVV10 was typically 45 to 65% narrower than HSE06's, which may itself be too wide."]}, "run_times": {"this_property": ["HSE06 single point with band energies (7 atoms, 54 k-points, bands at 3 k-points): 15 s on 16 vCPUs (AMD EPYC).", "r²SCAN+rVV10 single point with independent-particle optics (7 atoms, 54 k-points, 108 bands, k·p interpolation between the k-points): 89 s on 4 vCPUs (Intel Xeon).", "r²SCAN+rVV10 single point with independent-particle optics (7 atoms, 54 k-points, 1 k-point for the optics, 19 empty bands): 30 s on 4 vCPUs (Intel Xeon).", "Together these used 12 vCPU-minutes."]}}